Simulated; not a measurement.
{"formula": "Sr7Ge6", "space_group": "Pnma", "property": "orbital make-up of the electronic states", "method": {"name": "r²SCAN, with Löwdin's projections of the states", "program": "our DFT code", "known_error": "In our tests on 61 crystals, our DFT code and VASP agreed within 0.05 eV on a centre and 1 point on a share nine times in ten, but another choice of orbitals often changes a share by 10 to 60% of itself, and typically moves a centre by 0.1 eV, or by 0.3 for an early metal's d and 0.7 for a metal's p."}, "notes": ["Our DFT code projects the states on free atoms' orbitals, made orthogonal by Löwdin's method, and our own script averages over energy, so counts and shares are approximate.", "A shell's centre is the mean energy of the middle 80% of its filled states, over all its element's atoms, and its marks are the means around their 10% and 90% points. Its count includes its share of the bonds, so a formally empty shell has one too.", "Energies are from the Fermi level, and states are counted down to −17 eV. A shell may have gaps between its marks, so its centre is a mean and needn't be a level. Weight in a distant band can pull a mark far out, and the centre too.", "Densities of states are of both spins, and are converged to about 5%, except beside narrow peaks and in dips. Those at the Fermi level are averaged over about 0.1 eV, so beside a steep edge they take in its tail.", "The rest of the states lies in shells that aren't named, such as most elements' outer s, or in no orbital, as between the atoms. Most metals' empty p shells aren't projected on, so their neighbours' counts and shares take in part of that weight.", "The empty d shell of Sr is projected on for the shares, and not for the counts.", "The d shell of Sr is wide enough to take in part of the neighbours' states, so its weight at the Fermi level can be too high."], "caution": "The crystal's structure or ground state is in some doubt; see the notes after the results.", "structure": {"cell": {"a": 7.814, "b": 23.645, "c": 8.552}, "sites": [["Sr", "4c", 0.1999, 0.25, 0.0238], ["Sr", "8d", 0.0312, 0.1618, 0.6791], ["Sr", "8d", 0.1293, 0.6421, 0.8159], ["Sr", "8d", 0.1636, 0.5174, 0.1797], ["Ge", "4c", 0.0989, 0.25, 0.3828], ["Ge", "4c", 0.3226, 0.25, 0.5961], ["Ge", "8d", 0.0054, 0.5519, 0.5365], ["Ge", "8d", 0.2011, 0.0964, 0.9722]], "relaxed_in": "r²SCAN", "starting_structure": "a calculated one from the Materials Project"}, "values": {"filled_shells": {"Ge 4s": {"electrons_per_atom": 1.6, "centre_eV": -7.71, "lower_mark_eV": -9.7, "upper_mark_eV": -5.0}, "Ge 4p": {"electrons_per_atom": 3.7, "centre_eV": -1.53, "lower_mark_eV": -4.0, "upper_mark_eV": -0.3}}, "states_at_the_fermi_level_per_eV_per_atom": 0.38, "mean_states_per_eV_per_atom_in_ranges_from_the_fermi_level": {"−1.5 to 0 eV": 0.75, "−0.3 to 0 eV": 0.67, "0 to 0.3 eV": 0.32, "0 to 1.5 eV": 0.3}, "shares_at_the_fermi_level_percent": {"Ge 4p": 53, "Sr 4d": 41, "Ge 4s": 1, "the rest": 5}, "states_at_the_fermi_level_per_eV_per_atom_of_its_element": {"Sr 4d": 0.29, "Ge 4s": 0.006, "Ge 4p": 0.44}}, "ground_state": {"method": "r²SCAN", "program": "our DFT code", "energy_above_hull_meV_per_atom": 9, "magnetic_order": "ferromagnetic", "kind_of_order_is_decided_in_this_method": false}, "notes_on_the_results": {"notes": ["Within 1.5 eV of the Fermi level the density of states, per eV and atom and averaged over about 0.1 eV, is highest (0.95) at −1.25 eV. It stays above half of that from −1.88 to −0.88 eV, which reaches beyond those 1.5 eV. Within 1.5 eV of the Fermi level it is lowest (0.073) at +0.75 eV.", "The remaining notes are on the crystal's structure and ground state.", "The magnetic order is undecided, since a rougher run with opposed spins, which are slight within the atomic spheres, ended near or below parallel spins and wasn't followed up. DFT often gives a metal weak moments that the real one lacks, so this one's may not be real."]}, "run_times": {"this_property": ["Our DFT code, r²SCAN single point with density of states, 2 runs (52 atoms, 60 k-points, 216-point k-mesh for the density of states, spin-polarised): 26 to 28 min each on 16 vCPUs (AMD EPYC).", "Of these, the runs added for the analysis of the shells (methods run: r²SCAN) used 7.6 vCPU-hours.", "Of these, the runs added for the analysis of the Fermi level (methods run: r²SCAN) used 7.1 vCPU-hours.", "A calculation may also rest on runs that weren't added for it."]}}